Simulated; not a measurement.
{"formula": "FeCO3", "space_group": "R-3c", "property": "relaxed structure and ground state", "method": {"name": "revPBE+D3", "program": "dft", "in_general": "The crystal is relaxed with density functional theory in a plane-wave PAW code, using revPBE+D3, with spin. That is revPBE, a GGA functional, with the D3(BJ) correction for dispersion forces. DFT starts from a learned potential's guess (PET-MAD or PET-OMat) where that lies near the starting structure, and from the starting structure too where the guess goes far. A few collinear magnetic orders are tried wherever a moment survives, and the relaxation keeps the starting symmetry unless such an order lowers it. All this is at 0 K, for perfectly ordered crystals, without zero-point energy, spin–orbit coupling or a Hubbard U."}, "caution": "Some of these results are doubtful; see the notes after them.", "values": {"volume_Å3_per_atom": 9.77, "density_g_per_cm3": 3.94, "formation_energy_eV_per_atom": -1.192, "band_gap_eV": 0.41, "least_direct_gap_eV": 0.41, "magnetic_order": "antiferromagnetic", "net_spin_moment_μB_per_formula_unit": 0.0, "largest_atomic_spin_moment_μB": 3.37}, "structure": {"cell": {"a": 4.712, "c": 15.241}, "sites": [["Fe", "6b", 0, 0, 0], ["C", "6a", 0, 0, 0.25], ["O", "18e", 0.2751, 0, 0.25]], "relaxed_in": "revPBE+D3", "starting_structure": "a measured one from the Crystallography Open Database", "before_relaxation": {"space_group": "R-3c", "cell": {"a": 4.687, "c": 15.383}, "sites": [["Fe", "6b", 0, 0, 0], ["C", "6a", 0, 0, 0.25], ["O", "18e", 0.2743, 0, 0.25]]}}, "measured": ["Measured at an unlisted temperature: a = 4.687 Å and c = 15.383 Å (Elliot, Acta Crystallographica B, 2010; COD 2104746). The relaxed volume is 0.1% larger. In the measured cell, the relaxed fractional coordinates put every atom within 0.01 Å of its measured place."], "notes_on_the_results": {"notes": ["Relaxed FeCO₃: space group R-3c, 10 atoms in the primitive cell, 9.77 Å³ per atom, 3.94 g/cm³", "Neighbours: Fe has 6 O at 2.14 Å [FeO₆ octahedron]. C has 3 O at 1.30 Å. O has 1 C at 1.30 Å and 2 Fe at 2.14 Å. The shortest Fe–Fe distance is 3.72 Å.", "Formation energy: −1.192 eV per atom, from ferromagnetic bcc Fe (space group Im-3m), graphite (space group P6_3/mmc) and O₂ molecules.", "D3's coefficients for Fe aren't steady in this crystal. As its lengths go from 85% to 102%, their change moves D3's energy by 116 meV per atom, by the program s-dftd3. In our tests of HSE06+D3, crystals in which it moved by over 8 meV per atom typically came out 2% larger in volume than in r²SCAN+rVV10, and others 3% smaller. So this cell and its energy may be false.", "Magnetism: antiferromagnetic, with no net moment. Spins are opposed in 1/3 of the Fe–Fe pairs at 3.72 Å and in 2/3 at 4.71 Å. The spins form alternating (012) layers, 3.6 Å apart. The moments within atomic spheres, whose radii are about 0.4 of each atom's shortest bond and so grow with it, are Fe ±3.37; O ±0.04 and 0.00 μB.", "This is the lowest state found from 11 collinear starts. On the structure to which parallel spins first relaxed, rougher runs with fewer k-points give the states these energies in meV per Fe, by the share of Fe–Fe pairs that are opposed: this order (1/3 at 3.71 Å and 2/3 at 4.73 Å), −66; 2/3 at 3.71 Å and 2/3 at 4.73 Å, −57; half at 3.71 Å and 2/3 at 4.73 Å, −54; parallel, 0; all at 3.71 Å and none at 4.73 Å, +26. With each relaxed and with the full k-points, this state lies 17.3 meV per Fe below parallel spins. The list leaves out further states, from +11.9 up. In the list, the states at 0 and +26 are metals.", "Parallel spins gain 57 meV per Fe on leaving the crystal's symmetry, under which the electrons share a degenerate level's orbitals equally. That comes from filling some of those orbitals rather than others, together with the distortion, and mostly from the filling if the atoms hardly move. The comparison of the orders allows for it.", "This order strains the crystal by up to 1.2% and shifts atoms by up to 0.02 Å, which is averaged out in the structure above. Before that averaging, Fe has 6 O (2 at 2.12, 2 at 2.15 and 2 at 2.16 Å).", "The list is from before parallel spins gained 57 meV per Fe, so its differences hold much of that gain, and aren't couplings of the spins.", "Band gap (revPBE+D3): 0.41 eV, direct. That is in the zone of the magnetic cell, which is twice as large as the crystal's primitive cell and folds its bands."], "on_the_method": {"caveats": ["D3's coefficients for Fe aren't steady in this crystal. As its lengths go from 85% to 102%, their change moves D3's energy by 116 meV per atom, by the program s-dftd3. In our tests of HSE06+D3, crystals in which it moved by over 8 meV per atom typically came out 2% larger in volume than in r²SCAN+rVV10, and others 3% smaller. So this cell and its energy may be false.", "D3's coefficients change steeply with this crystal's size, which may have given it a false cell, energy, modulus or magnetic order."]}}, "run_times": {"this_calculation": ["revPBE+D3 single point, 16 runs: from 2 s (10 atoms, 200 k-points, light settings) to 24 s (20 atoms, 100 k-points, spin-polarised, light settings) on 4 vCPUs (AMD EPYC), summing to 2.9 min.", "revPBE+D3 single point, 8 runs (spin-polarised): from 6 s (10 atoms, 128 k-points, light settings) to 30 s (20 atoms, 200 k-points) on 16 vCPUs, summing to 1.9 min.", "revPBE+D3 relaxation, 8 runs (spin-polarised): from 9 s (10 atoms, 432 k-points, 5 steps) to 10 min (10 atoms, 972 k-points, 14 steps) on 16 vCPUs, summing to 18 min.", "revPBE+D3 single point with band energies, 2 runs (20 atoms, 200 k-points, spin-polarised): 24 s (bands at 40 k-points) and 29 s (bands at 200 k-points) on 16 vCPUs (AMD EPYC).", "s-dftd3, D3 dispersion energies at several volumes (10 atoms): 1 s on 4 vCPUs (Intel Xeon).", "Together these used 5.9 vCPU-hours."]}}